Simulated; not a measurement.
{"formula": "KCe2Te6", "space_group": "Amm2", "property": "magnetic ground state among collinear orders", "method": {"name": "r²SCAN+rVV10", "program": "dft", "known_error": "On compounds of Ce, Yb and the actinides in our tests, it told rightly whether a magnet has a net moment or is an antiferromagnet in 29 of 41, and gave moments to 30 of 43 that have no magnetic order. Its competing phases and elements may have used any of our builds. Put on one zero, their energies agreed within 0.13 meV per atom in nine of ten, but about one magnetic run in fifty ended in another state."}, "notes": ["The moments are spins alone, and a site's is that within a sphere whose radius is about 0.4 of its atom's shortest bond.", "A label such as Ce2 counts that element's sites, in the structure's order.", "The values with spin–orbit coupling rest on a further run, with no atom moved and the spins started along c. All the others leave it out. A small change in Ce's spin doesn't show that the coupling matters little.", "r²SCAN leaves the 4f electron of trivalent Ce at the Fermi level, which can make an insulator a metal. A partly filled 4f shell has several states in r²SCAN, and a calculation can end in one that is up to 0.1 eV per atom above the lowest.", "r²SCAN+rVV10 can give a metal moments that are too large, or that the real one lacks, and can choose the wrong order.", "The moment on Ce is the spin alone, without the orbital moment, which opposes the spin and is usually larger."], "caution": "Some of these results are doubtful; see the notes after them.", "structure": {"cell": {"a": 6.049, "b": 4.39, "c": 23.637}, "sites": [["K", "2a", 0, 0, 0], ["Ce", "2a", 0, 0, 0.185], ["Ce", "2b", 0.5, 0, 0.8246], ["Te", "2a", 0, 0, 0.7784], ["Te", "2b", 0.5, 0, 0.2273], ["Te", "4c", 0.2428, 0, 0.6072], ["Te", "4c", 0.2583, 0, 0.4022]], "relaxed_in": "r²SCAN+rVV10", "starting_structure": "a calculated one, made by putting other elements into a structure from the Materials Project or the Crystallography Open Database and relaxing it with the learned potential PET-OMat"}, "values": {"magnetic_order": "antiferromagnetic", "kind_of_order_is_decided_in_this_method": true, "net_moment_μB_per_formula_unit": 0.0, "site_moments_μB": {"Ce2": [0.65, -0.65], "Te2": [0.03, -0.03, 0.0]}, "with_spin_orbit": {"sizes_of_spin_moments_μB": {"Ce": {"from": 0.0, "to": 0.62}}}, "without_it_on_the_same_k_points": {"sizes_of_spin_moments_μB": {"Ce": {"from": 0.0, "to": 0.65}}}, "list_of_orders": [{"order": "the ground state's order (spins opposed in half of the Ce2–Ce2 pairs at 4.37 Å, half at 6.04 Å and 1/4 at 12.01 Å)", "energy_meV_per_magnetic_atom": -10.6}, {"order": "spins opposed in none of the Ce2–Ce2 pairs at 4.37 Å, all at 6.04 Å and half at 12.01 Å (0.5 μB on Ce)", "energy_meV_per_magnetic_atom": -1.1}, {"order": "spins opposed in none of the Ce2–Ce2 pairs at 4.37 Å, all at 6.04 Å and all at 12.01 Å (0.5 μB on Ce)", "energy_meV_per_magnetic_atom": -1.1}, {"order": "spins opposed in none of the Ce2–Ce2 pairs at 4.37 Å, all at 6.04 Å and none at 12.01 Å (0.5 μB on Ce)", "energy_meV_per_magnetic_atom": -1.1}, {"order": "parallel spins (0.5 μB on Ce)", "energy_meV_per_magnetic_atom": 0}]}, "ground_state": {"method": "r²SCAN+rVV10", "program": "dft", "energy_above_hull_meV_per_atom": 56}, "notes_on_the_results": {"notes": ["By their coarse meshes of k-points, the list's energies can be several meV off.", "Spins are opposed in half of the Ce2–Ce2 pairs at 4.39 Å and in half at 6.05 Å. The spins form (111) layers 3.5 Å apart, two up and two down. The pairs that Te bridges at over 140° are Ce–Te–Ce at 6.05 Å (140°), half opposed.", "This is the lowest state found from nine collinear starts. The list's distances and energies, per magnetic atom, are from rougher runs with fewer k-points, on the structure relaxed from parallel spins. With the two compared states relaxed and with the full k-points, this state lies 11.2 meV per magnetic atom below parallel spins. The list leaves out further states, from +12.2 up. The atoms that count as magnetic here are half of the Ce."]}}